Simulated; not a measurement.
{"step": "Sc(N(CH3)2)3* + H* → Sc(N(CH3)2)2* + HN(CH3)2*", "face": "ScSi(010)", "about": "Part of a network of reactions for the thermal atomic layer deposition of ScSi on itself. The slab was cut from the crystal at rev-vdW-DF2's lattice (a = 3.975, b = 9.870, c = 3.658 Å), and is 7.6 Å thick, with its lowest 50% of atoms held and Sc and Si outermost. In rev-vdW-DF2 it had the lowest surface energy of 26 endings of 9 low-index faces that aren't polar, each in its smallest cell, at chemical potentials midway between those of the film's equilibria with its two neighbouring solids. In rev-vdW-DF2's tests of this slab with Cl, CO and an adatom, a finer k-mesh than the energies' moved an energy of adsorption by up to 0.01 eV (0.6%), a wider cell (where the site was the same) by 0.007 eV (0.3%), and more held layers by 0.02 eV (1.1%), where the percentages are of those energies' mean size. Its low work function can bring the program's warning of density in the vacuum, but 7.5 Å more vacuum moved the energies of HN(CH₃)₂, CH₃ and Br by at most 0.001 eV (0.1% of their binding).", "method": "Plane-wave PAW DFT in our DFT code. rev-vdW-DF2 made the structures and vibrations, from starts that learned potentials proposed, and r²SCAN+rVV10, optB88-vdW and RPBE are single points on those structures. optB88-vdW is close kin to rev-vdW-DF2, so their agreement shows little, and RPBE has no dispersion, so it binds large fragments too weakly. A star marks what is adsorbed. Each fragment is alone in its cell on a clean face, where a film that grows is crowded and rough. Energies are electronic, with no zero-point energy unless they say so. The slab is Sc44Si44, with its lowest 44 atoms held, in a cell of 1.60 nm² by 27.5 Å, with a dipole correction. Its k-mesh is 2×2 shifted for structures and 2×2 shifted for energies, which are extrapolated from a Gaussian smearing of 0.2 eV. Each energy had a search for lower electronic states. rev-vdW-DF2's also tested for a magnet, and the other methods have spin only where it found one. Wavenumbers are with the slab held still, so by the reduced mass the stretch of a bond to one of its atoms is too low, by up to about half where that atom is much the lighter. Reactants and products are each at their lowest found, and apart, from runs that aren't among those timed here. For a metal complex that any cycle doses, a whole silane, H2, O2, O3 and N2O, that is only among the forms in which it lands from the gas. Atoms count as bonded within 1.22 times the sum of their covalent radii plus 0.1 Å, and hollows of different stacking aren't told apart.", "search": "The learned potential PET-MAD began 18 scans and 40 guesses with the bonds half made, and refined the lowest, which it also tried at 24 other places. Another learned potential climbed from 32 copies of the lowest tops. DFT tried 2 of the lowest paths, and a lower one may exist. Moves between sites and conformers are taken to be faster than the step. One calculator jumped between all these structures, which is the likely cause of any warning on its trajectory's energy.", "known_errors": ["Against 15 barriers of small molecules on Ru, Rh, Ir and NiAl, derived from measurements (three are those of functionals that match molecular beams, one of them RPBE), the mean absolute error was 0.41 eV (46% of the mean size) in rev-vdW-DF2, 0.50 (55%) in r²SCAN+rVV10, 0.35 (39%) in optB88-vdW and 0.16 (18%) in RPBE. On average rev-vdW-DF2 put the 7 from the gas 0.56 eV (77%) too low, the 5 splittings on the surface 0.29 eV (31%) too low and the 3 recombinations 0.28 eV (22%) too high. In rev-vdW-DF2, 29 differences between them of over 0.2 eV (0.87 on average) were 58% off, and 86% had the right sign. So rev-vdW-DF2 missed our pass mark (0.2 eV and 25%, with differences under 50% off and 85% right in sign). RPBE met it. Trends between faces are barely tested. No measured case had a halogen, a precursor or a large ligand, or was on Mo or a silicide.", "In all 26 whole reactions that were checked against tabulated enthalpies (of metal halides, carbonyls and RuO₄), all four methods put the way from the gaseous precursor to the film too far uphill, by a mean 1.6 to 1.9 eV a molecule (47% to 57% of the mean size). Their spread doesn't show this error, and how it's shared among the steps is unknown.", "A random 162 steps were searched again on PET-MAD alone, about three times as hard and from another seed. In rev-vdW-DF2 its top was over 0.1 eV lower (about 14% of a typical barrier) in 24, and that much higher in 11. Only 10 of the lower ones were converged saddles that lead to the products, and those were at most 0.5 eV lower.", "As a test of the program alone, VASP made r²SCAN+rVV10 single points on the same structures for 1099 steps of smaller fragments without spin. Its barriers differed from our DFT code's by a mean 0.004 eV (0.6% of their mean size), and by at most 0.03."], "outcome": "The top is a saddle that was converged on DFT's forces, with a negative curvature along its mode. DFT relaxations from its two sides gave the structures before and after it. Those could stop at 0.05 eV/Å, so either may be a shelf and no true minimum. It's the highest point of a path of several stages, not all of which DFT followed.", "top_above_the_reactants_eV": {"rev-vdW-DF2": 1.74, "r²SCAN+rVV10": 1.77, "optB88-vdW": 1.85, "RPBE": 1.61, "range": "0.24 eV, 14% of their mean size (0.11 eV without RPBE)"}, "reaction_energy_eV": {"rev-vdW-DF2": 1.15, "r²SCAN+rVV10": 1.17, "optB88-vdW": 1.28, "RPBE": 0.9, "range": "0.38 eV, 34% of their mean size (0.13 eV without RPBE)", "signs": "agree"}, "rates": {"about": "By transition-state theory, at kT/h over the highest in free energy of the top and the two sides, with no tunnelling, diffusion or count of equivalent paths. Where two fragments meet, a constant is per site, and is to be multiplied by both coverages. The adsorbate's atoms vibrate harmonically on a rigid slab, with imaginary modes and those under 50 cm⁻¹ raised to that, which understates the entropy of what is loosely bound.", "°C": [200, 300, 400], "forward": {"rev-vdW-DF2_zero_point_change_to_the_top_eV": 0.17, "rev-vdW-DF2_prefactor_over_the_top_at_300_°C_per_s": "6.4e+12", "log10_rate_constant_per_s": {"rev-vdW-DF2": [-7.6, -4.0, -1.6], "r²SCAN+rVV10": [-7.9, -4.3, -1.8], "optB88-vdW": [-8.7, -5.0, -2.3], "RPBE": [-6.1, -2.9, -0.5], "range": [2.6, 2.1, 1.8], "range_without_RPBE": [1.1, 1.0, 0.7]}}, "backward": {"rev-vdW-DF2_zero_point_change_to_the_top_eV": -0.02, "rev-vdW-DF2_prefactor_over_the_top_at_300_°C_per_s": "1.3e+12", "log10_rate_constant_per_s": {"rev-vdW-DF2": [6.0, 7.0, 7.8], "r²SCAN+rVV10": [5.8, 6.9, 7.7], "optB88-vdW": [6.2, 7.3, 8.0], "RPBE": [4.8, 6.1, 7.0], "range": [1.4, 1.2, 1.0], "range_without_RPBE": [0.4, 0.4, 0.3]}}}, "in_rev-vdW-DF2": {"apart": {"Sc(N(CH3)2)3*": "Sc to 3 Sc and 1 Si; N to 1 Sc (×3)", "H*": "H to 2 Sc", "Sc(N(CH3)2)2*": "Sc to 4 Sc and 1 Si; N to 1 Sc (×2)", "HN(CH3)2*": "N to 1 Sc"}, "along_the_path": {"before": {"eV_against_the_top_on_the_structures_mesh": -0.24, "parting_Sc1–N15_Å": 2.43, "forming_N15–H29_Å": 1.06, "bonded": "Sc to 3 Sc and 1 Si; N to 1 Sc (×3); H to 1 Sc"}, "top": {"eV_against_the_top_on_the_structures_mesh": 0.0, "parting_Sc1–N15_Å": 3.33, "forming_N15–H29_Å": 1.05, "bonded": "Sc to 4 Sc and 1 Si; N to 1 Sc (×3)"}, "after": {"eV_against_the_top_on_the_structures_mesh": -0.04, "parting_Sc1–N15_Å": 3.86, "forming_N15–H29_Å": 1.04, "bonded": "Sc to 4 Sc and 1 Si; N to 1 Sc (×3)"}}, "at_the_top": {"bonds_to_the_slab_Å": {"Sc1–Si(s)": [2.57], "Sc1–Sc(s)": [3.25, 3.27, 3.33, 3.44], "N6–Sc(s)": [2.33], "N15–Sc(s)": [2.48], "N24–Sc(s)": [2.34]}, "own_bonds_Å": {"Sc1–N6": 2.19, "C2–N6": 1.46, "Sc1–C7": 2.62, "N6–C7": 1.47, "Sc1–H9": 2.29, "C11–N15": 1.47, "N15–C16": 1.47, "Sc1–C20": 2.72, "Sc1–N24": 2.18, "C20–N24": 1.47, "N24–C25": 1.46}, "bader_charge_e": -0.33, "bader_charges_e": {"Sc1": 1.4, "C2": 0.31, "N6": -1.21, "C7": 0.26, "C11": 0.31, "N15": -1.07, "C16": 0.3, "C20": 0.27, "N24": -1.22, "C25": 0.31}, "work_function_eV": {"clean": 2.94, "with_it": 2.42}, "d_band_centre_of_the_bonded_atoms_when_clean_eV": 1.38, "moment_of_the_cell_μB": 0.55, "largest_move_of_a_slab_atom_Å": 0.19, "wavenumbers_cm-1": "79i 57 67 69 75 89 106 121 128 138 141 155 161 163 167 176 196 213 231 262 267 279 293 298 324 331 341 421 446 452 874 878 881 999 1012 1031 1036 1050 1060 1061 1098 1101 1110 1111 1115 1186 1190 1194 1236 1339 1357 1377 1384 1390 1402 1404 1405 1412 1417 1424 1438 1439 1442 1445 1446 1451 1453 1464 2695 2762 2821 2827 2829 2833 2865 2868 2875 2875 2885 2894 2942 2960 2965 2975 2990 3007 3023", "structure_Å": "Sc1 0.00 0.00 2.07; C2 -3.11 1.16 3.11; H3 -3.15 2.14 2.61; H4 -2.87 1.34 4.19; H5 -4.13 0.73 3.08; N6 -2.13 0.29 2.46; C7 -2.17 -1.02 3.11; H8 -3.12 -1.56 2.93; H9 -1.41 -1.71 2.66; H10 -2.01 -0.96 4.21; C11 -0.69 3.49 3.32; H12 -1.56 3.76 2.70; H13 -0.49 4.30 4.05; H14 -0.92 2.57 3.87; N15 0.47 3.27 2.44; C16 1.70 3.06 3.23; H17 1.86 3.88 3.95; H18 1.61 2.12 3.80; H19 2.56 2.97 2.56; C20 1.76 -1.76 3.17; H21 2.50 -2.56 2.98; H22 1.67 -1.61 4.27; H23 0.80 -2.19 2.79; N24 2.08 -0.51 2.47; C25 3.30 0.05 3.05; H26 3.17 0.32 4.12; H27 4.14 -0.67 3.00; H28 3.60 0.96 2.50; H29 0.61 4.16 1.91; Si(s) -0.02 -0.02 -0.50; Sc(s) 0.30 2.63 0.05; Sc(s) 2.58 -0.56 0.18; Sc(s) -2.63 0.47 0.19; Sc(s) -0.34 -2.70 -0.04"}}, "notes": ["Whatever has over nine atoms other than H is in a wider cell than the rest. Each energy is taken against its own cell's clean slab."], "run_times": ["a search for a fragment's poses with the learned potential PET-MAD (116 atoms): 1,643 s on 16 vCPUs (AMD EPYC).", "a search for a step's saddles with the learned potential PET-MAD (117 atoms): 3,527 s on 16 vCPUs (Intel Xeon).", "rev-vdW-DF2 search for a saddle and its ends in our DFT code, with the learned potential PET-MAD choosing the steps, 2 runs (117 atoms): 882 to 2,078 s each on 16 vCPUs (AMD EPYC, Intel Xeon).", "rev-vdW-DF2 relaxation of a slab in our DFT code (88 atoms): 95 s on 16 vCPUs (Intel Xeon).", "rev-vdW-DF2 single point on a slab in our DFT code, with a search for lower electronic states, 3 runs (88 to 117 atoms): 34 to 504 s each on 16 vCPUs (AMD EPYC).", "r²SCAN+rVV10 single point on a slab in our DFT code, with a search for lower electronic states, 2 runs (88 to 117 atoms): 173 to 1,431 s each on 16 vCPUs (Intel Xeon).", "optB88-vdW single point on a slab in our DFT code, with a search for lower electronic states, 2 runs (88 to 117 atoms): 49 to 536 s each on 16 vCPUs (AMD EPYC, Intel Xeon).", "RPBE single point on a slab in our DFT code, with a search for lower electronic states, 2 runs (88 to 117 atoms): 48 to 628 s each on 16 vCPUs (Intel Xeon).", "searches for saddles and their ends with a learned potential, and not DFT (117 atoms): 32 s on one shared H100.", "rev-vdW-DF2 force constants of an adsorbate by finite differences in our DFT code, 5 runs (117 atoms): 807 to 3,137 s each on 16 vCPUs (AMD EPYC, Intel Xeon)."]}